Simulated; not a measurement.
{"formula": "TaFe2Pt8", "space_group": "C2/m", "property": "relaxed structure and formation energy", "method": {"name": "r²SCAN", "program": "our DFT code", "known_error": "On magnetic metals in our tests, it missed measured formation enthalpies by 0.08 eV per atom and volumes by 2% on average. Its competing phases and elements may have used any of our builds. Put on one zero, their energies agreed within 0.13 meV per atom in nine of ten, but about one magnetic run in fifty ended in another state."}, "notes": ["A learned potential took the relaxation's first steps, and DFT finished it. No distortion of lower symmetry was looked for, except any that an order of spins or orbitals brings, so the crystal may be unstable against one.", "The values with spin–orbit coupling rest on a further run, with no atom moved and the spins started along c. All the others leave it out. In our tests on six compounds, our DFT code and VASP differed by 0.01 eV per atom on average in the coupling's effect on the formation energy.", "The hull is built from a list of measured and predicted phases of these elements, in the same method. Most of those were relaxed by a learned potential and then loosely by DFT, which in a few left the potential's cell as it was.", "In our tests the cohesive energies of 22 transition metals missed by 0.4 eV per atom on average, and a compound carries its elements' errors in proportion.", "The states at the Fermi level are averaged over about 0.1 eV.", "A label such as Pt1 counts that element's sites, in the structure's order.", "The formation energy is relative to bcc Ta, ferromagnetic bcc Fe and fcc Pt.", "Our list of phases has no other structure of this formula, so none was compared.", "r²SCAN puts the magnetic metals Cr, Fe and Co too low in energy beside many of their compounds, so one that has been made can seem unstable, most of all where that element is among its competing phases. In our tests, the formation energies of CoSb, Co₂P, Zr₂Co, HfCo₂, FeGe, FeSi and Cr₃Si lay about 0.1 to 0.2 eV per atom above measured ones, but those of Pt's alloys with Cr or Fe (CrPt₃, FePt, FePt₃ and Fe₃Pt) lay about as far below.", "r²SCAN can give a metal moments that are too large, or that the real one lacks, and can choose the wrong order."], "structure": {"cell": {"a": 14.027, "b": 3.944, "c": 6.267, "beta": 107.53}, "sites": [["Ta", "2a", 0, 0, 0], ["Fe", "4i", 0.2795, 0, 0.3552], ["Pt", "4i", 0.104, 0, 0.4525], ["Pt", "4i", 0.1817, 0, 0.9184], ["Pt", "4i", 0.3603, 0, 0.812], ["Pt", "4i", 0.4564, 0, 0.2732]], "relaxed_in": "r²SCAN", "before_relaxation": {"source": "a calculated one from the Alexandria database", "space_group": "C2/m", "cell": {"a": 14.146, "b": 3.962, "c": 6.28, "beta": 107}, "sites": [["Ta", "2a", 0, 0, 0], ["Fe", "4i", 0.2781, 0, 0.3586], ["Pt", "4i", 0.1019, 0, 0.4522], ["Pt", "4i", 0.1821, 0, 0.917], ["Pt", "4i", 0.3608, 0, 0.8115], ["Pt", "4i", 0.4554, 0, 0.2721]]}}, "values": {"formation_energy_eV_per_atom": -0.438, "energy_above_hull_meV_per_atom": 47, "cohesive_energy_eV_per_atom": 6.14, "band_gap_eV": 0.0, "states_at_fermi_level_per_eV_per_atom": 0.65, "unenhanced_sommerfeld_coefficient_mJ_per_K2_per_mol_of_atoms": 1.52, "density_g_per_cm3": 18.61, "volume_Å3_per_atom": 15.03, "magnetic_order": "ferromagnetic", "kind_of_order_is_decided_in_this_method": true, "net_moment_μB_per_formula_unit": 8.01, "formation_energy_with_spin_orbit_eV_per_atom": -0.42, "band_gap_with_spin_orbit_eV": 0.0, "states_at_fermi_level_with_spin_orbit_per_eV_per_atom": 0.65, "dimensions_of_bonding": 3, "is_polar": false, "nearest_neighbours_Å": {"Fe–Pt": 2.61, "Pt–Pt": 2.72, "Ta–Pt": 2.75}, "neighbours": {"Ta": "12 Pt at 2.75 to 2.80 Å [cuboctahedron]", "Fe": "10 Pt at 2.61 to 2.77 Å and 2 Fe at 2.96 Å [cuboctahedron]", "Pt1": "3 Fe (2 at 2.61 and 1 at 2.71 Å), 8 Pt at 2.72 to 3.15 Å and 1 Ta at 2.77 Å [cuboctahedron]", "Pt2": "3 Fe (1 at 2.67 and 2 at 2.77 Å), 8 Pt at 2.72 to 2.79 Å and 1 Ta at 2.75 Å [cuboctahedron]", "Pt3": "7 Pt at 2.72 to 2.80 Å, 3 Fe (1 at 2.74 and 2 at 2.76 Å) and 2 Ta at 2.78 Å [cuboctahedron]", "Pt4": "1 Fe at 2.68 Å, 9 Pt at 2.74 to 2.91 Å and 2 Ta at 2.80 Å [cuboctahedron]"}, "shortest_distances_of_other_pairs_Å": {"Ta–Fe": 3.88, "Ta–Ta": 3.94}, "lowest_mixture_of_other_formulas": [{"formula": "TaFePt6", "space_group": "P4/mmm", "share_of_atoms": 0.727, "formation_energy_eV_per_atom": -0.55, "structure_is_from": "Alexandria"}, {"formula": "FePt3", "space_group": "Pm-3m", "share_of_atoms": 0.182, "formation_energy_eV_per_atom": -0.297, "structure_is_from": "the Materials Project"}, {"formula": "FePt", "space_group": "P4/mmm", "share_of_atoms": 0.091, "formation_energy_eV_per_atom": -0.341, "structure_is_from": "the Materials Project"}], "energy_above_that_mixture_meV_per_atom": 47}, "run_times": {"relaxation_and_ground_state": ["The learned potential PET-OMat, first guess at the structure, which DFT may not use (11 atoms): 8 s on 4 vCPUs (AMD EPYC).", "Our DFT code, r²SCAN single point (11 atoms, 72 k-points, spin-polarised): 17 s on 4 vCPUs (AMD EPYC).", "Our DFT code, r²SCAN single point, 21 runs: from 11 s (11 atoms, 336 k-points, light settings) to 2.1 min (44 atoms, 160 k-points, spin-polarised) on 16 vCPUs, summing to 12 min.", "Our DFT code, r²SCAN relaxation, 3 runs (spin-polarised): from 22 s (11 atoms, 240 k-points, 6 steps) to 74 s (44 atoms, 60 k-points, 5 steps) on 16 vCPUs (AMD EPYC), summing to 2.5 min.", "Our DFT code, r²SCAN single point with band energies (11 atoms, 640 k-points, bands at 404 k-points, spin-polarised): 48 s on 16 vCPUs (AMD EPYC).", "Our DFT code, r²SCAN single point with density of states (11 atoms, 135 k-points, 1,080-point k-mesh for the density of states, spin-polarised): 20 s on 16 vCPUs (AMD EPYC).", "Our DFT code, r²SCAN+SOC single point with density of states (11 atoms, 135 k-points, 1,080-point k-mesh for the density of states): 77 s on 16 vCPUs (AMD EPYC).", "Together these used 4.6 vCPU-hours."]}}